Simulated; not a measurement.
{"formula": "Mn2PdCl8", "space_group": "C2/m", "property": "effective masses", "method": {"name": "r²SCAN+U+rVV10 without spin–orbit coupling or phonons, as the bare bands' conductivity masses, averaged over each edge's carriers at 300 K", "program": "The DFT code and BoltzTraP2 26.3.1"}, "notes": ["A carrier's mass is the harmonic mean over directions.", "The distance to the next band is the least at one k-point, among the states within 0.1 eV of the edge.", "The moments are held in their order, which a real crystal may have lost at 300 K. Another order, even of nearly the same energy, can halve or double a heavy mass.", "Values are capped at 50 mₑ. A heavier mass is only rough, and the interpolation's noise can make it far too light.", "These masses can depend strongly on the U, and with the same U two codes differed by a quarter in one of our tests. Real carriers in such a crystal may hop as small polarons, which are left out.", "Coordinates of k are in the reciprocal axes of the conventional cell.", "The remaining notes are on the crystal's structure and ground state.", "In our tests on five chlorides and bromides, the gap in r²SCAN with a U was up to 1.5 eV too narrow.", "r²SCAN+U+rVV10 can choose the wrong magnetic order, or give one to a crystal that really has none."], "caution": "Some of these results are doubtful; see the notes after them.", "values": {"electron_mass_mₑ": 16, "electron_masses_by_direction_mₑ": {"along b": 7.1, "at 8° from c": 30, "at 8° from the normal to the bc plane": "over 50"}, "electron_density_of_states_mass_mₑ": 13, "effective_density_of_conduction_states_at_300_K_per_cm3": 1.2e+21, "conduction_bottom_at": "zone-boundary point k = (1, 0, −0.5)", "distance_to_the_next_conduction_band_of_its_spin_eV": 1.14, "hole_mass_mₑ": 23, "hole_masses_by_direction_mₑ": {"along b": 17, "at 2° from the normal to the ab plane": 19, "at 2° from a": "over 50"}, "hole_density_of_states_mass_mₑ": 21, "effective_density_of_valence_states_at_300_K_per_cm3": 2.5e+21, "valence_top_at": "zone-boundary point k = (0.5, 0.5, 0)", "distance_to_the_next_valence_band_of_its_spin_eV": 0.0}, "structure": {"cell": {"a": 10.362, "b": 6.765, "c": 8.269, "beta": 99.12}, "sites": [["Mn", "4i", 0.1254, 0, 0.3794], ["Pd", "2a", 0, 0, 0], ["Cl", "4i", 0.1037, 0, 0.6575], ["Cl", "4i", 0.3394, 0, 0.449], ["Cl", "8j", 0.1166, 0.2381, 0.162]], "relaxed_in": "r²SCAN+U+rVV10 (U = 1.7 eV on Mn)", "starting_structure": "a calculated one from the Alexandria database"}, "ground_state": {"method": "r²SCAN+U+rVV10", "program": "dft", "energy_above_hull_meV_per_atom": 135, "magnetic_order": "antiferromagnetic"}, "notes_on_the_results": {"notes": ["Electrons, whose edge lies at the zone-boundary point k = (1, 0, −0.5): 7.12 mₑ along b, 30.4 at 8° from c and 58 at 8° from the normal to the bc plane, with a harmonic mean of 15.7. Their density-of-states mass, with all bands and valleys, is 12.9 mₑ. At the edge's own wavevector, the next band of its spin lies 1.53 eV higher. Among the states within 0.1 eV of the edge, that vertical distance falls to about 1.14 eV.", "Holes, whose edge lies at the zone-boundary point k = (0.5, 0.5, 0): 16.6 mₑ along b, 19.0 at 2° from the normal to the ab plane and 56 at 2° from a, with a harmonic mean of 22.9. Their density-of-states mass, with all bands and valleys, is 21.2 mₑ. At the edge's own wavevector, the next band of its spin lies 0.09 eV lower. Among the states within 0.1 eV of the edge, that vertical distance falls to zero.", "HSE06 puts the valence top near k = (0.96, 0.26, −0.5), so the holes' masses may differ from these.", "The gap of these bands, 0.87 eV, is well under HSE06's, 1.95, but HSE06 can overstate the gaps of such compounds, so either may be the nearer.", "The remaining notes are on the crystal's structure and ground state.", "The crystal's relaxation moved far from the starting structure."], "on_the_method": {"known_error": "We have no test on magnets or on bands as narrow as its electrons' and holes', whose masses depend strongly on the functional and the U, and whose real carriers often hop as small polarons."}}, "run_times": {"this_property": ["r²SCAN+U+rVV10 single point with band energies, 4 runs (11 atoms, 144 k-points, spin-polarised): from 40 s (bands at 57 k-points) to 95 s (bands at 293 k-points) on 16 vCPUs (Intel Xeon), summing to 5.0 min.", "BoltzTraP2, band interpolation and Boltzmann transport (11 atoms, 10 bands, 310 irreducible k-points): 7 s on 4 vCPUs (Intel Xeon).", "Together these used 80 vCPU-minutes."]}}